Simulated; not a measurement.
{"formula": "Sc5Zn2Ga5", "space_group": "Immm", "property": "optical response and colour of a metal", "method": {"name": "r²SCAN", "program": "dft", "known_error": "In our tests on 21 metals, its reflectance near 633 nm missed the measured one by 4 percentage points in the median, but by 19 to 28 in copper, TiN and AuAl₂, and in an earlier test by 38 in VN."}, "notes": ["The spectrum is that of independent particles, without local fields or spin–orbit coupling. The free electrons' damping isn't calculated, but taken as 0.1 eV. The transitions between bands are smeared by 0.1 eV, and their lifetimes, which would smooth peaks and dips, are left out.", "A reflectance is a flat surface's at normal incidence, and the colour is that of its mirror reflection in daylight. They and ε are means over polarisations. The film is free-standing and has that mean ε, and the sunlight is AM1.5G. The sphere is far smaller than the wavelength, and a value for a range is a mean over photon energy.", "The lowest plasmon is taken as the first energy at which ε₁ rises through zero with an ε₂ under 2, or under 5 if that zero is sharp. The strongest peak of energy loss can lie far higher. Over 8 eV ε₁ often grazes zero, so the plasmon can be many eV wide, and another zero could have counted. Its energy hasn't been tested against measurement."], "caution": "The crystal's structure or ground state is in some doubt; see the notes after the results.", "values": {"unscreened_plasma_energy_of_free_electrons_eV": 2.26, "least_unscreened_plasma_energy_over_polarisations_eV": 2.16, "polarisation_of_plasmon_and_onset": "along a", "lowest_plasmon_eV": 14.24, "interband_onset_eV": null, "reflectance_percent": {"450 nm": 53, "550 nm": 54, "633 nm": 57, "650 nm": 57}, "permittivity_at_633_nm": {"ε1": 0.19, "ε2": 23}, "interband_ε2": {"0.5 eV": 47, "0.75 eV": 24, "1 eV": 30, "1.25 eV": 33, "1.5 eV": 31, "2 eV": 23, "3 eV": 14, "5 eV": 10}, "colour_CIELAB": {"L*": 78, "a*": 2, "b*": 1, "C*": 2}, "sunlight_absorbed_by_an_opaque_piece_percent": 44, "daylight_through_a_10_nm_film_percent": 22, "width_of_hyperbolic_range_eV": 0.0, "absorption_of_a_small_sphere_in_water_um2_per_um3": {"400 to 700 nm": 14, "700 to 1350 nm": 4.0}, "mean_interband_ε2_from_800_to_2500_nm": 31}, "structure": {"cell": {"a": 4.23, "b": 8.705, "c": 11.953}, "sites": [["Sc", "2a", 0, 0, 0], ["Sc", "8l", 0, 0.307, 0.1403], ["Zn", "4j", 0.5, 0, 0.1613], ["Ga", "2c", 0.5, 0.5, 0], ["Ga", "4h", 0, 0.2957, 0.5], ["Ga", "4i", 0, 0, 0.2679]], "relaxed_in": "r²SCAN", "starting_structure": "a calculated one from the Alexandria database"}, "ground_state": {"method": "r²SCAN", "program": "dft", "energy_above_hull_meV_per_atom": 58, "magnetic_order": "none"}, "notes_on_the_results": {"notes": ["The free electrons' plasma energy is 2.26 eV (2.4 along a, 2.2 along b and 2.2 along c). The plasmon is given for light polarised along a, where the crystal conducts best. That polarisation's ε₁ first rises through zero at 0.87 eV, but with an ε₂ of 16 that is too damped to count as a plasmon. The lowest zero that is sharp, or has little loss, is the plasmon at 14.24 eV.", "Up to 8 eV, the mean ε₂ of the transitions between bands has a local peak of 33 at 1.2 eV. For light polarised along a, the ε₂ of the transitions between bands is already over 1 at 0.3 eV, the lowest energy that is looked at, so no onset is given. A clear window, in which it stays under 1 just above the plasmon, is looked for only where the plasmon lies under 5 eV.", "At 633 nm, by axis, ε is 3.0 + 20i along a, 4.4 + 28i along b and −6.8 + 23i along c. Depending on the polarisation, it reflects 51% along a, 56% along b and 62% along c, a contrast of 11 points.", "The absorption of a small sphere of it in water has no strong, clear peak between 0.5 and 5 eV, but rises to 52 μm² per μm³ by 5 eV. The sphere's plasmon needs ε₁ near −3.5 and a small ε₂.", "From 1.58 eV to 2.97 eV, ε₁ is negative for one polarisation and positive for another, and that is the widest of several such stretches. But to count as hyperbolic it has to be larger in size than ε₂ in both, and no such range is 0.05 eV wide. Within that stretch it comes nearest at 1.76 eV, where ε is 5.1 + 21i along a, 5.5 + 29i along b and −8.4 + 33i along c.", "The remaining notes are on the crystal's structure and ground state.", "The crystal's relaxation moved far from the starting structure.", "The crystal's relaxation began in space group C2/m with 12 atoms in the primitive cell, and ended within 0.03 Å of the higher symmetry of space group Immm."]}, "run_times": {"this_property": ["r²SCAN single point with independent-particle optics (12 atoms, 288 k-points, 163 bands, k·p interpolation between the k-points): 59 s on 16 vCPUs (AMD EPYC)."]}}